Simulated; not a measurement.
{"formula": "Rb2ZnGeCl6", "space_group": "R-3", "property": "spin–orbit splittings at the band edges", "method": {"name": "r²SCAN with spin–orbit coupling", "program": "dft", "known_error": "In our tests on 11 semiconductors with no atom heavier than tellurium, r²SCAN's split-off energies were typically 5% under the measured ones (in Carrier and Wei, arXiv:cond-mat/0403409), while its gaps are usually too narrow, and its spin splittings have had only one test against measurement (Sakano et al., arXiv:1205.3005)."}, "notes": ["The bands, and so the gap, were made self-consistent with spin–orbit coupling, with no atom moved.", "The crystal has an inversion, which with time reversal keeps every level twofold, so no band's spins are split.", "Coordinates of k are in the reciprocal axes of the conventional cell.", "The remaining notes are on the crystal's structure and ground state.", "The gap of a halide in r²SCAN+rVV10 is typically 25 to 35% too narrow, by our tests."], "values": {"r²SCAN_gap_without_the_coupling_eV": 2.11, "r²SCAN_gap_with_the_coupling_eV": 2.11, "valence_top_at": "near k = (0.06, 0.47, 1)", "conduction_bottom_at": "zone-boundary point k = (0.5, 0, 0.5)", "valence_spin_splitting_meV": 0, "valence_spin_splitting_coefficient_α_eV_Å": 0, "conduction_spin_splitting_meV": 0, "conduction_spin_splitting_coefficient_α_eV_Å": 0}, "structure": {"cell": {"a": 7.15, "c": 17.446}, "sites": [["Rb", "6c", 0, 0, 0.25], ["Zn", "3a", 0, 0, 0], ["Ge", "3b", 0, 0, 0.5], ["Cl", "18f", 0.011, 0.4857, 0.7474]], "relaxed_in": "r²SCAN+rVV10", "starting_structure": "a calculated one from the Alexandria database"}, "ground_state": {"method": "r²SCAN+rVV10", "program": "dft", "energy_above_hull_meV_per_atom": 40, "magnetic_order": "none"}, "notes_on_the_results": {"notes": ["Without the coupling, neither edge is a threefold level that lies clear of the other bands, so no split-off energy is given.", "The remaining notes are on the crystal's structure and ground state.", "The crystal's relaxation began in space group R3 with 10 atoms in the primitive cell, and ended within 0.03 Å of the higher symmetry of space group R-3."]}, "run_times": {"this_property": ["r²SCAN single point, 2 runs (10 atoms): 8 s (50 k-points) and 13 s (162 k-points) on 4 vCPUs (Intel Xeon).", "r²SCAN single point with band energies, 4 runs (10 atoms, 50 k-points): from 10 s (bands at 15 k-points) to 12 s (bands at 30 k-points) on 4 vCPUs, summing to 44 s.", "r²SCAN+SOC single point with band energies (10 atoms, 50 k-points, with a search for the band edges over many further k-points): 23 s on 16 vCPUs (Intel Xeon).", "Together these used 10 vCPU-minutes."]}}